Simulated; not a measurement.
{"formula": "Hf2ZnN", "space_group": "R-3m", "property": "plasma frequency and Fermi velocity", "method": {"name": "r²SCAN", "program": "The DFT code and BoltzTraP2 26.3.1", "known_error": "In our tests on 28 metals, its plasma frequencies missed the measured ones by 13% in the median and were mostly too high, most of all in the magnets Fe and FeSn, at 1.7 and 2.6 times the measured."}, "notes": ["BoltzTraP2 interpolated the bands from 319 irreducible k-points. The sums over the Fermi surface are at 300 K, without spin–orbit coupling. The plasma frequency is Drude's, unscreened. All electrons are taken to have one mean free path λ, which isn't calculated. Correlations that make electrons heavier are left out."], "caution": "The crystal's structure or ground state is in some doubt; see the notes after the results.", "structure": {"cell": {"a": 3.214, "c": 20.624}, "sites": [["Hf", "6c", 0, 0, 0.2274], ["Zn", "3a", 0, 0, 0], ["N", "3b", 0, 0, 0.5]], "relaxed_in": "r²SCAN", "starting_structure": "a calculated one from the Alexandria database"}, "values": {"plasma_frequency_eV": 4.27, "rms_fermi_velocity_1e5_m_per_s": 5.76, "resistivity_times_mean_free_path_1e-16_ohm_m2": 16.0, "lowest_plasma_frequency_eV": 3.63, "highest_plasma_frequency_eV": 4.55, "resistivity_times_mean_free_path_along_best_axis_1e-16_ohm_m2": 14.0, "resistivity_times_mean_free_path_along_worst_axis_1e-16_ohm_m2": 22.5}, "ground_state": {"method": "r²SCAN", "program": "dft", "energy_above_hull_meV_per_atom": 87, "magnetic_order": "none"}, "notes_on_the_results": {"notes": ["The plasma frequency is 4.55 eV in the ab plane and 3.63 along c, with a root mean square of 4.27. On their own k-mesh, these sums have 0.32 states per eV and atom at the Fermi level.", "The resistivity times λ is 14.0 × 10⁻¹⁶ Ω m² in the ab plane and 22.5 along c, with a harmonic mean of 16.0.", "The remaining notes are on the crystal's structure and ground state.", "Another structure of this formula, one built by analogy with a form of Ti₂ZnN, in space group Cmcm, lies 46 meV per atom below the crystal."]}, "run_times": {"this_property": ["r²SCAN single point with band energies, 3 runs (4 atoms, 800 k-points): from 10 s (bands at 144 k-points) to 15 s (bands at 320 k-points) on 4 vCPUs (AMD EPYC), summing to 36 s.", "BoltzTraP2, band interpolation and Boltzmann transport, 2 runs (4 atoms, 3 bands): 6 s (144 irreducible k-points) and 6 s (319 irreducible k-points) on 4 vCPUs (AMD EPYC).", "Together these used 3.2 vCPU-minutes."]}}